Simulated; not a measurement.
{"fragment": "AlH(CH3)F", "formula": "AlCH4F", "face": "γ-TiAl(110)", "about": "Part of a network of reactions for the thermal atomic layer deposition of TiAl on itself. The slab was cut from the crystal at rev-vdW-DF2's lattice (a = 2.808, c = 4.064 Å), and is 8.4 Å thick, with its lowest 57% of atoms held and Al outermost. Its indices are those of the usual four-atom cell, whose a is √2 times that one. In rev-vdW-DF2 it had the lowest surface energy, by only 1 to 3%, of 8 endings of 5 low-index faces that aren't polar, each in its smallest cell, at chemical potentials midway between those of the film's equilibria with its two neighbouring solids. In rev-vdW-DF2's tests of this slab with Cl, CO and an adatom, a finer k-mesh than the energies' moved an energy of adsorption by up to 0.02 eV (1.3%), a wider cell (where the site was the same) by 0.02 eV (1.4%), and more held layers by 0.09 eV (6.0%), where the percentages are of those energies' mean size. The film is taken to be this form of the crystal, though it may grow in another, or be amorphous. The clean slab has no moment in rev-vdW-DF2, but r²SCAN+rVV10 has a magnetic state that is 5 meV an atom lower, which isn't used.", "method": "Plane-wave PAW DFT. rev-vdW-DF2 made the structures and vibrations, from starts that learned potentials proposed, and r²SCAN+rVV10, optB88-vdW and RPBE are single points on those structures. optB88-vdW is close kin to rev-vdW-DF2, so their agreement shows little, and RPBE has no dispersion, so it binds large fragments too weakly. A star marks what is adsorbed. Each fragment is alone in its cell on a clean face, where a film that grows is crowded and rough. Energies are electronic, with no zero-point energy unless they say so. The slab is Al48Ti36, with its lowest 48 atoms held, in a cell of 1.37 nm² by 25 Å, with a dipole correction. Its k-mesh is 2×2 shifted for structures and 3×3 for energies, which are extrapolated from a Gaussian smearing of 0.2 eV. Each energy had a search for lower electronic states. rev-vdW-DF2's also tested for a magnet, and the other methods have spin only where it found one. Free molecules and solids were relaxed in rev-vdW-DF2 too, in cells and meshes of their own, and each method has one cutoff for them and the slab. Atoms count as bonded within 1.22 times the sum of their covalent radii plus 0.1 Å, and hollows of different stacking aren't told apart. Wavenumbers are with the slab held still, so by the reduced mass the stretch of a bond to one of its atoms is too low, by up to about half where that atom is much the lighter.", "search": "The learned potential PET-MAD relaxed 112 starts, which were made by docking it at random sites. It then tried 64 changes to the lowest. Another learned potential relaxed 144 more starts. DFT relaxed 5 of the proposed structures.", "known_errors": ["Against 9 binding energies of H, O and small molecules on Ru, Rh and Ir, derived from measurements, the mean absolute error was 0.33 eV (29% of the mean size) in rev-vdW-DF2, 0.49 (43%) in r²SCAN+rVV10, 0.33 (29%) in optB88-vdW and 0.29 (25%) in RPBE. In rev-vdW-DF2, all of them were too strong. RPBE's error is mostly that of NH₃ and two alkanes, which it binds too weakly or not at all. In rev-vdW-DF2, 7 differences between them of over 0.2 eV (0.61 on average) were 25% off, and 100% had the right sign. So rev-vdW-DF2 missed our pass mark (0.2 eV and 25%, with differences under 50% off and 85% right in sign). Trends between faces are barely tested. No measured case had a halogen, a precursor or a large ligand, or was on Mo or a compound.", "In all 26 whole reactions that were checked against tabulated enthalpies (of metal halides, carbonyls and RuO₄), all four methods put the way from the gaseous precursor to the film too far uphill, by a mean 1.6 to 1.9 eV a molecule (47% to 57% of the mean size). Their spread doesn't show this error, and how it's shared among the steps is unknown.", "A random 75 early fragments were searched again, about three times as hard and from another seed. In rev-vdW-DF2 that found a state over 0.1 eV lower (3% of a mean formation energy) in 6 of them, by at most 0.8 eV. The larger ones among them had had about 50 to 65 starts on PET-MAD, where later ones have 112."], "first_starts_that_became_something_else_on_PET-MAD": {"Al(CH3)F* + H*": 25, "AlHF* + CH3*": 2, "AlH(CH3)* + F*": 1}, "adsorption_energy_eV": {"reaction": "AlH(CH3)F(g) → AlH(CH3)F*", "rev-vdW-DF2": -1.86, "r²SCAN+rVV10": -2.13, "optB88-vdW": -1.81, "RPBE": -1.25, "range": "0.88 eV, 50% of their mean size (0.32 eV without RPBE)", "signs": "agree"}, "formation_energy_eV": {"reaction": "Al(solid) + CH4(g) + HF(g) → AlH(CH3)F* + 0.5 H2(g)", "rev-vdW-DF2": -2.14, "r²SCAN+rVV10": -2.3, "optB88-vdW": -2.32, "RPBE": -1.46, "range": "0.86 eV, 42% of their mean size (0.18 eV without RPBE)", "signs": "agree"}, "desorption": {"about": "Whole, by detailed balance with an ideal gas, assuming that every collision sticks with no barrier, on 15 sites a nm². It may react sooner. The adsorbate's atoms vibrate harmonically on a rigid slab, with imaginary modes and those under 50 cm⁻¹ raised to that, which understates the entropy of what is loosely bound.", "°C": [200, 300, 400], "rev-vdW-DF2_zero_point_change_on_adsorbing_eV": 0.01, "free_energy_of_adsorption_at_10_Pa_eV": {"rev-vdW-DF2": [-0.54, -0.28, -0.01], "r²SCAN+rVV10": [-0.81, -0.55, -0.28], "optB88-vdW": [-0.49, -0.22, 0.04], "RPBE": [0.07, 0.33, 0.6]}, "log10_rate_constant_per_s": {"rev-vdW-DF2": [-1.8, 1.5, 3.8], "r²SCAN+rVV10": [-4.7, -0.8, 1.8], "optB88-vdW": [-1.2, 2.0, 4.2], "RPBE": [4.7, 6.9, 8.4], "range": [9.4, 7.7, 6.6], "range_without_RPBE": [3.5, 2.8, 2.4]}}, "in_rev-vdW-DF2": {"bonded": "Al to 2 Al and 2 Ti; F to 1 Al; H to 1 Ti", "bonds_to_the_slab_Å": {"Al1–Al(s)": [2.68, 2.71], "Al1–Ti(s)": [2.73, 3.06], "F6–Al(s)": [1.86], "H7–Ti(s)": [1.87]}, "own_bonds_Å": {"Al1–C2": 1.97, "C2–H3": 1.1, "C2–H4": 1.1, "C2–H5": 1.1, "Al1–F6": 1.88, "Al1–H7": 1.86}, "bader_charge_e": -1.04, "bader_charges_e": {"Al1": 1.43, "C2": -0.71, "H3": -0.01, "H4": 0.01, "H5": 0.0, "F6": -0.97, "H7": -0.78}, "work_function_eV": {"clean": 4.29, "with_it": 4.31}, "d_band_centre_of_the_bonded_atoms_when_clean_eV": 1.13, "largest_move_of_a_slab_atom_Å": 0.39, "wavenumbers_cm-1": "52 92 104 113 152 201 210 340 445 510 618 623 668 777 1176 1268 1391 1400 2924 2996 3013", "poses_and_their_eV_above_it_on_the_structures_mesh": [["Al to 4 Al and 1 Ti; F to 1 Al; H to 1 Al", 0.0], ["Al to 2 Al and 2 Ti; F to 1 Al; H to 1 Ti", 0.0], ["Al to 3 Al and 1 Ti; F to 1 Al; H to 1 Al", 0.01], ["Al to 3 Al and 1 Ti; F to 1 Al; H to 1 Al", 0.43]], "structure_Å": "Al1 0.00 0.00 1.40; C2 -0.87 -0.01 3.17; H3 -1.97 0.05 3.13; H4 -0.59 -0.93 3.71; H5 -0.50 0.85 3.76; F6 1.79 -0.20 1.91; H7 0.44 1.66 0.67; Ti(s) 0.02 -1.59 -1.20; Ti(s) 0.06 1.13 -1.08; Al(s) 2.34 -0.33 0.13; Al(s) -2.27 -0.25 -0.05"}, "run_times": ["a search for a fragment's poses with the learned potential PET-MAD (91 atoms): 476 s on 16 vCPUs (AMD EPYC).", "relaxations with a learned potential, and not DFT (91 atoms): 23 s on one shared H100.", "rev-vdW-DF2 relaxation of a slab, 6 runs (84 to 91 atoms): 24 to 282 s each on 16 vCPUs (AMD EPYC, Intel Xeon).", "rev-vdW-DF2 single point on a slab, with a search for lower electronic states, 4 runs (84 to 91 atoms): 22 to 287 s each on 16 vCPUs (AMD EPYC).", "r²SCAN+rVV10 single point on a slab, with a search for lower electronic states, 2 runs (84 to 91 atoms): 85 to 146 s each on 16 vCPUs (AMD EPYC).", "optB88-vdW single point on a slab, with a search for lower electronic states, 2 runs (84 to 91 atoms): 35 to 43 s each on 16 vCPUs (AMD EPYC).", "RPBE single point on a slab, with a search for lower electronic states, 2 runs (84 to 91 atoms): 26 to 41 s each on 16 vCPUs (AMD EPYC).", "rev-vdW-DF2 force constants of an adsorbate by finite differences in the DFT code, 2 runs (91 atoms): 399 to 510 s each on 16 vCPUs (AMD EPYC, Intel Xeon)."]}